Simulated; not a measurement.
{"material": "amorphous Ge₃₁Se₄₆S₂₃", "nominal_atomic_percent": {"Ge": 31.0, "S": 23.0, "Se": 46.0}, "how_its_cells_were_made": "A learned potential (a NEP) cooled 6 melts of about 100 atoms (starting temperature 1200 K) at 0.7 K/ps, under 0.3 GPa, and another, PET-MAD, annealed them. VASP, in r²SCAN+rVV10 without spin, then relaxed each glass's atoms and volume at 0 K. The melts were cooled under a load, which was chosen to bring six trial glasses near their measured densities. So fast a quench leaves more disorder than a real glass has, and the composition may really crystallise or unmix.", "cell": "Number 1 of 6. One cell's values scatter about the glass's.", "atoms_in_the_cell": {"Ge": 31, "S": 23, "Se": 46}, "structure": {"method": "A learned potential's quench, last relaxed in r²SCAN+rVV10 by our DFT code.", "cubic_cell_side_angstrom": 14.469, "positions_angstrom": {"Ge": [[13.61, 9.96, 3.69], [3.77, 12.04, 4.08], [1.78, 2.83, 0.48], [10.54, 0.84, 13.0], [0.99, 13.98, 10.05], [4.71, 7.35, 13.77], [13.51, 8.25, 13.06], [5.57, 2.9, 4.07], [6.49, 13.03, 11.11], [11.47, 0.14, 4.25], [1.68, 0.91, 12.54], [8.1, 7.22, 8.91], [10.95, 3.85, 3.67], [10.72, 6.6, 11.27], [3.02, 4.32, 6.12], [5.34, 2.08, 7.56], [11.52, 11.5, 6.28], [12.46, 0.06, 7.81], [7.67, 13.35, 13.94], [3.22, 11.37, 10.64], [8.5, 9.52, 6.29], [12.67, 2.16, 1.29], [7.4, 7.68, 11.64], [2.15, 9.81, 12.94], [14.46, 5.46, 7.67], [6.26, 11.05, 5.3], [5.17, 4.27, 0.83], [14.05, 5.86, 10.6], [9.73, 0.75, 10.08], [2.89, 0.71, 5.37], [11.34, 7.98, 1.96]], "S": [[6.46, 6.32, 10.13], [2.83, 0.68, 10.63], [8.38, 9.07, 10.17], [5.77, 13.04, 4.53], [10.61, 9.53, 6.92], [9.42, 0.05, 0.27], [11.11, 3.73, 1.46], [7.87, 9.91, 4.19], [5.14, 12.06, 9.66], [3.03, 4.37, 1.47], [4.23, 10.12, 5.12], [11.8, 12.47, 8.32], [7.26, 12.56, 1.5], [7.56, 14.36, 9.37], [0.11, 13.86, 12.09], [13.58, 11.05, 5.7], [7.29, 11.1, 7.29], [14.46, 10.27, 13.21], [0.15, 3.02, 1.99], [14.23, 0.94, 8.86], [13.65, 7.2, 8.84], [6.04, 8.91, 12.87], [2.84, 9.18, 10.9]], "Se": [[0.82, 6.79, 12.37], [0.9, 4.24, 9.5], [1.63, 6.23, 6.14], [7.49, 7.41, 6.66], [10.14, 12.69, 4.74], [9.47, 5.66, 4.18], [1.78, 13.17, 4.77], [13.31, 0.42, 5.66], [1.47, 2.59, 5.71], [6.81, 3.02, 2.04], [12.67, 11.07, 1.79], [9.4, 6.56, 2.02], [9.2, 2.35, 11.71], [2.87, 8.47, 0.29], [11.83, 8.71, 11.45], [1.34, 9.96, 3.16], [12.33, 7.98, 4.09], [12.2, 4.8, 11.64], [8.07, 11.72, 12.25], [10.12, 6.05, 9.04], [12.99, 7.02, 0.52], [4.03, 0.15, 7.37], [3.16, 11.98, 12.9], [4.62, 5.02, 4.51], [12.66, 1.79, 13.43], [1.5, 11.93, 9.07], [3.96, 5.55, 12.37], [10.52, 10.16, 1.53], [3.67, 11.98, 1.7], [5.44, 3.83, 12.98], [12.64, 4.18, 6.78], [4.2, 4.05, 8.19], [6.53, 1.84, 9.65], [5.88, 0.05, 12.82], [10.6, 1.57, 8.08], [9.0, 6.48, 12.93], [9.87, 1.88, 4.46], [13.16, 4.15, 4.47], [12.45, 14.41, 2.1], [4.11, 1.19, 3.4], [11.05, 13.72, 11.28], [5.73, 10.99, 1.28], [5.9, 6.49, 1.14], [2.64, 0.64, 0.21], [1.1, 3.21, 12.72], [6.99, 2.28, 5.87]]}}, "density": {"method": "The volume that VASP's r²SCAN+rVV10 gave after the learned potential's quench.", "known_error": "It was about 4% under the measured density in 32 chalcogenide glasses and films.", "g_per_cm3": 3.63}, "thermal_conductivity": {"method": "Calculated by the harmonic theory of Allen and Feldman, in r²SCAN+rVV10 without spin, by our plane-wave PAW DFT code. That relaxed the cell's atoms again at its volume, to 0.003 eV/Å, and found its force constants by perturbation theory, at 300 eV and Γ. They were interpolated to 4×4×4 wavevectors, with the long-ranged forces of the Born charges. A mode's diffusivity sums its couplings to the others by the heat flux, and we gave that sum's delta function a Gaussian's standard deviation of 0.48 meV, which is four spacings of the lower half of the modes. The modes have Bose–Einstein statistics, and the structure is frozen at every temperature. Anharmonicity, the long free paths of sound waves, any electrons' heat and a film's interfaces are left out.", "known_error": "It usually reads low, and it failed its check on changes. For about 35 chalcogenide glasses and films at room temperature, it gave a median of about 0.75 of the measured value, and 0.6 to 1.15 for eight in ten. Most bulk selenides read about 0.7, as did Ge₂Sb₂Te₅, the best-measured film, while one laboratory's films and two Te-rich glasses mostly read high. It followed the changes among bulk Ge–Ga–Se glasses, but among like tellurides it did worse than assuming none. Other temperatures are unchecked, and many such glasses soften or crystallise below 600 K.", "at_300_k_w_per_m_k": 0.15, "along_x_y_and_z_at_300_k_w_per_m_k": [0.167, 0.118, 0.164], "by_temperature_w_per_m_k": {"100 K": 0.131, "150 K": 0.141, "200 K": 0.145, "250 K": 0.148, "300 K": 0.15, "400 K": 0.151, "500 K": 0.152, "600 K": 0.152}}, "dielectric_response": {"method": "Perturbation theory in r²SCAN+rVV10 by our DFT code, on one shifted k-point, with the ions' part from the harmonic modes at Γ. One soft mode can dominate that part in a cell.", "known_error": "These weren't checked against measurements, and defect levels in a quenched cell's gap can inflate them. In 99 chalcogenide cells the electronic constant was a median 6% above that of a method in VASP, and the static one 9%.", "electronic_dielectric_constant": 5.43, "static_dielectric_constant": 7.31, "mean_born_charges_e": {"Ge": 2.46, "S": -1.37, "Se": -0.97}}, "run_times": ["r²SCAN+rVV10 relaxation, perturbation theory with a field and Allen–Feldman sums in our DFT code (100 atoms): 1,075 s on 16 vCPUs (AMD EPYC)."]}